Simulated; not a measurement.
{"formula": "VCr3Ir4", "space_group": "I4/mmm", "property": "relaxed structure and formation energy", "method": {"name": "r²SCAN", "program": "dft", "known_error": "On magnetic metals in our tests, it missed measured formation enthalpies by 0.08 eV per atom and volumes by 2% on average. Its competing phases and elements may have used any of our builds. Put on one zero, their energies agreed within 0.13 meV per atom in nine of ten, but about one magnetic run in fifty ended in another state."}, "notes": ["A learned potential took the relaxation's first steps, and DFT finished it. No distortion of lower symmetry was looked for, except any that an order of spins or orbitals brings, so the crystal may be unstable against one.", "The values with spin–orbit coupling rest on a further run, with no atom moved and the spins started along c. All the others leave it out.", "The hull is built from a list of measured and predicted phases of these elements, in the same method. Most of those were relaxed by a learned potential and then loosely by DFT, which in a few left the potential's cell as it was.", "In our tests the cohesive energies of 22 transition metals missed by 0.4 eV per atom on average, and a compound carries its elements' errors in proportion.", "The states at the Fermi level are averaged over about 0.1 eV.", "A label such as Cr1 counts that element's sites, in the structure's order.", "The formation energy is relative to bcc V, antiferromagnetic bcc Cr and fcc Ir.", "Our list of phases has no other structure of this formula, so none was compared.", "r²SCAN puts the magnetic metals Cr, Fe and Co too low in energy beside many of their compounds, so one that has been made can seem unstable, most of all where that element is among its competing phases. In our tests, the formation energies of CoSb, Co₂P, Zr₂Co, HfCo₂, FeGe, FeSi and Cr₃Si lay about 0.1 to 0.2 eV per atom above measured ones, but those of Pt's alloys with Cr or Fe (CrPt₃, FePt, FePt₃ and Fe₃Pt) lay about as far below.", "r²SCAN can give a metal moments that are too large, or that the real one lacks, and can choose the wrong order.", "r²SCAN's large moments on Cr made several metals' volumes over 5% too large in our tests."], "structure": {"cell": {"a": 3.879, "c": 14.556}, "sites": [["V", "2a", 0, 0, 0], ["Cr", "2b", 0, 0, 0.5], ["Cr", "4e", 0, 0, 0.25], ["Ir", "8g", 0, 0.5, 0.1215]], "relaxed_in": "r²SCAN", "before_relaxation": {"source": "a calculated one from the Alexandria database", "space_group": "I4/mmm", "cell": {"a": 3.804, "c": 14.829}, "sites": [["V", "2a", 0, 0, 0], ["Cr", "2b", 0, 0, 0.5], ["Cr", "4e", 0, 0, 0.2497], ["Ir", "8g", 0, 0.5, 0.1281]]}}, "values": {"formation_energy_eV_per_atom": -0.325, "energy_above_hull_meV_per_atom": 15, "cohesive_energy_eV_per_atom": 5.78, "band_gap_eV": 0.0, "states_at_fermi_level_per_eV_per_atom": 0.78, "unenhanced_sommerfeld_coefficient_mJ_per_K2_per_mol_of_atoms": 1.83, "density_g_per_cm3": 14.8, "volume_Å3_per_atom": 13.69, "magnetic_order": "antiferromagnetic", "kind_of_order_is_decided_in_this_method": true, "net_moment_μB_per_formula_unit": 0.0, "formation_energy_with_spin_orbit_eV_per_atom": -0.325, "band_gap_with_spin_orbit_eV": 0.0, "states_at_fermi_level_with_spin_orbit_per_eV_per_atom": 0.8, "dimensions_of_bonding": 3, "is_polar": false, "nearest_neighbours_Å": {"Cr–Ir": 2.63, "V–Ir": 2.63}, "neighbours": {"V": "8 Ir at 2.63 Å and 4 Cr at 2.74 Å [cuboctahedron]", "Cr1": "8 Ir at 2.63 Å and 4 V at 2.74 Å [cuboctahedron]", "Cr2": "8 Ir at 2.69 Å and 4 Cr at 2.74 Å [cuboctahedron]", "Ir": "2 V at 2.63 Å, 6 Cr (2 at 2.63 and 4 at 2.69 Å) and 4 Ir at 2.74 Å [cuboctahedron]"}, "shortest_distances_of_other_pairs_Å": {"V–V": 3.88}, "lowest_mixture_of_other_formulas": [{"formula": "VIr3", "space_group": "P6_3/mmc", "share_of_atoms": 0.5, "formation_energy_eV_per_atom": -0.554, "structure_is_from": "the Materials Project"}, {"formula": "CrIr", "space_group": "Pmma", "share_of_atoms": 0.25, "formation_energy_eV_per_atom": -0.249, "structure_is_by_analogy": true}, {"formula": "Cr", "share_of_atoms": 0.25}], "energy_above_that_mixture_meV_per_atom": 15}, "notes_on_the_results": {"notes": ["The VIr₃ in the mixture lies 19 meV per atom below a measured form, which is in space group Pm-3m (COD 1538096)."]}, "run_times": {"relaxation_and_ground_state": ["The learned potential PET-OMat, first guess at the structure, which DFT may not use (8 atoms): 7 s on 4 vCPUs (AMD EPYC).", "r²SCAN single point (8 atoms, 100 k-points, spin-polarised): 18 s on 4 vCPUs (AMD EPYC).", "r²SCAN relaxation, 5 runs (spin-polarised): from 14 s (16 atoms, 196 k-points, 5 steps) to 23 s (8 atoms, 800 k-points, 6 steps) on 16 vCPUs (AMD EPYC), summing to 94 s.", "r²SCAN relaxation (8 atoms, 400 k-points, 6 steps): 13 s on 4 vCPUs (AMD EPYC).", "r²SCAN single point, 9 runs: from 10 s (8 atoms, 400 k-points, light settings) to 32 s (16 atoms, 196 k-points, spin-polarised, light settings) on 4 vCPUs (AMD EPYC), summing to 3.0 min.", "r²SCAN single point, 5 runs (16 atoms, spin-polarised): from 11 s (200 k-points, light settings) to 27 s (288 k-points, light settings) on 16 vCPUs (AMD EPYC), summing to 91 s.", "r²SCAN single point with band energies (16 atoms, 392 k-points, bands at 123 k-points, spin-polarised): 34 s on 16 vCPUs (AMD EPYC).", "r²SCAN single point with density of states (16 atoms, 98 k-points, 784-point k-mesh for the density of states, spin-polarised): 44 s on 16 vCPUs (Intel Xeon).", "r²SCAN+SOC single point with density of states (16 atoms, 98 k-points, 784-point k-mesh for the density of states): 74 s on 16 vCPUs (AMD EPYC).", "Together these used 1.7 vCPU-hours."]}}